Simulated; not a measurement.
{"formula": "ScInS3", "space_group": "Cmc2_1", "property": "Seebeck coefficient against doping and temperature", "of": {"carriers": "holes"}, "method": {"name": "Boltzmann equation at a constant relaxation time, on r²SCAN's bands with spin–orbit coupling and without rVV10", "program": "The DFT code and BoltzTraP2 26.3.1", "known_error": "In our only tests with gaps over 1 eV in r²SCAN, on three oxides and TiCoSb, whose gaps reach 2.2 eV, it fell short of all 14 measured coefficients, typically by a third. Our checks add no k-points between the lines that a note describes, so a value can occasionally be off by several times what they show, above all where many bands cross near an edge, as in a supercell."}, "notes": ["Each mass is that of one parabolic band with as many holes and the same conductivity or Seebeck coefficient.", "The values without an axis are for grains of all orientations side by side.", "While one sign of carrier conducts, the coefficient depends on how the relaxation time changes with energy, and not on its length. The second set of values has scattering in proportion to the density of states, which in doped crystals missed measurements by more, nearly always falling short, and sometimes had the wrong sign.", "Doping only moves the Fermi level in the static crystal's bands, which is crude at 10²¹ per cm³. Phonon drag and polarons are left out, and whether the crystal can be so doped or so heated isn't calculated.", "The remaining notes are on the crystal's structure and ground state.", "The gap in r²SCAN+rVV10 is typically 20 to 30% too narrow, by our tests."], "caution": "Some of these results are doubtful; see the notes after them.", "structure": {"cell": {"a": 3.87, "b": 19.009, "c": 6.332}, "sites": [["Sc", "4a", 0, 0.1698, 0], ["In", "4a", 0, 0.3897, 0.0615], ["S", "4a", 0, 0.0602, 0.7466], ["S", "4a", 0, 0.2738, 0.2669], ["S", "4a", 0, 0.3924, 0.682]], "relaxed_in": "r²SCAN+rVV10", "starting_structure": "a calculated one from the Alexandria database"}, "values": {"net_doping_per_cm3": [1e+18, 1e+19, 1e+20, 1e+21], "seebeck_coefficient_microvolt_per_K": {"300 K": [478, 282, 111, 32], "600 K": [568, 371, 184, 66], "900 K": [628, 430, 240, 100]}, "seebeck_coefficient_with_scattering_by_density_of_states_microvolt_per_K": {"300 K": [434, 239, 75, -5], "600 K": [516, 319, 134, 2], "900 K": [565, 368, 176, 19]}, "seebeck_coefficient_by_axis_microvolt_per_K": {"a": {"300 K": [501, 305, 130, 46], "600 K": [598, 400, 212, 91], "900 K": [665, 468, 276, 133]}, "b": {"300 K": [469, 273, 101, 19], "600 K": [553, 356, 168, 43], "900 K": [606, 408, 216, 71]}, "c": {"300 K": [492, 296, 124, 38], "600 K": [587, 390, 202, 76], "900 K": [648, 451, 259, 110]}}, "conductivity_over_relaxation_time_1e18_per_ohm_m_s": {"300 K": [0.039, 0.39, 3.6, 24], "600 K": [0.035, 0.34, 3.3, 23], "900 K": [0.03, 0.3, 2.9, 22]}, "conductivity_over_relaxation_time_by_axis_1e18_per_ohm_m_s": {"a": {"300 K": [0.018, 0.19, 2.0, 22], "600 K": [0.02, 0.2, 2.1, 22], "900 K": [0.021, 0.21, 2.1, 21]}, "b": {"300 K": [0.079, 0.78, 6.7, 33], "600 K": [0.064, 0.63, 5.7, 31], "900 K": [0.052, 0.51, 4.8, 28]}, "c": {"300 K": [0.019, 0.19, 2.0, 18], "600 K": [0.019, 0.2, 2.0, 18], "900 K": [0.019, 0.19, 1.9, 16]}}, "undoped_seebeck_coefficient_microvolt_per_K": {"900 K": 264}, "undoped_seebeck_coefficient_with_scattering_by_density_of_states_microvolt_per_K": {"900 K": 951}, "undoped_seebeck_coefficient_by_axis_microvolt_per_K": {"a": {"900 K": -154}, "b": {"900 K": 1124}, "c": {"900 K": -320}}, "undoped_conductivity_over_relaxation_time_1e18_per_ohm_m_s": {"900 K": 4.1e-05}, "undoped_conductivity_over_relaxation_time_by_axis_1e18_per_ohm_m_s": {"a": {"900 K": 3.8e-05}, "b": {"900 K": 4.6e-05}, "c": {"900 K": 4e-05}}, "undoped_carriers_of_each_sign_per_cm3": {"900 K": 850000000000000.0}, "fermi_level_below_the_valence_band_top_eV": {"300 K": [-0.08, -0.02, 0.07, 0.33], "600 K": [-0.22, -0.1, 0.04, 0.31], "900 K": [-0.38, -0.2, -0.01, 0.28]}, "conductivity_mass_in_electron_masses": {"300 K": [0.72, 0.73, 0.79, 1.2], "600 K": [0.82, 0.82, 0.86, 1.2], "900 K": [0.92, 0.93, 0.97, 1.3]}, "seebeck_mass_in_electron_masses": {"300 K": [0.88, 0.88, 0.88, 1.1], "600 K": [0.89, 0.89, 0.9, 1.1], "900 K": [0.95, 0.95, 0.97, 1.2]}, "highest_power_factor_over_relaxation_time_1e10_W_per_m_K2_s": {"300 K": 4.5, "600 K": 12, "900 K": 22}, "doping_at_that_power_factor_per_cm3": {"300 K": 6e+19, "600 K": 2e+20, "900 K": 1e+21}, "seebeck_coefficient_at_that_power_factor_microvolt_per_K": {"300 K": 145, "600 K": 142, "900 K": 100}, "gap_of_these_bands_eV": 1.99}, "ground_state": {"method": "r²SCAN+rVV10", "program": "dft", "energy_above_hull_meV_per_atom": 52, "magnetic_order": "none"}, "notes_on_the_results": {"notes": ["The bands have a gap of 1.99 eV, against a gap of 1.99 eV without spin–orbit coupling.", "Within 0.3 eV of their top, the valence bands have maxima at Γ (one valley).", "The sums count the calculated bands' states within 1.2 eV of the band edges, with BoltzTraP2's limit on the Fermi function's argument (fd._FD_XMAX) set to 60. For the second set, our script finds the mean squared velocity at each energy in bins of 0.005 meV, on up to eight randomly shifted k-meshes.", "BoltzTraP2 interpolated the bands from 422 k-points that symmetry leaves distinct, and misses further points near the edges by about 1 meV. The crystal's lattice planes lie up to 9.5 Å apart, so each k-point near a band edge was put on a line of 16 across the zone, at right angles to those planes. As a check, the sums were repeated with lines of half as many, and with a Fourier series that is smoother from one line to the next, each time with other random shifts. That changes the given tables of Seebeck coefficients and conductivities by 2% or less, with a coefficient's size taken as at least 86 μV/K and at most 500.", "The undoped values hang on the gap, and the coefficient above all on the assumption that electrons and holes have the same relaxation time. At 900 K they hold only for a perfect crystal, since a real one's defects can outnumber so few carriers. At 300 and 600 K so few carriers cross the gap that they aren't given.", "The highest power factor is sought among the dopings of 10¹⁷ to 10²¹ per cm³ that give the coefficient the carriers' own sign, and leave the Fermi level within 0.5 eV of the gap. At 900 K it is still rising at one of those limits."]}, "run_times": {"this_property": ["r²SCAN single point, 2 runs (10 atoms): 6 s (36 k-points) and 12 s (200 k-points) on 4 vCPUs (AMD EPYC).", "r²SCAN single point with band energies, 2 runs (10 atoms, 36 k-points): 6 s (bands at 14 k-points) and 23 s (bands at 62 k-points) on 4 vCPUs (AMD EPYC).", "r²SCAN+SOC single point with band energies, 4 runs (10 atoms, 36 k-points): from 21 s (bands at 42 k-points) to 2.9 min (bands at 232 k-points) on 16 vCPUs, summing to 4.9 min.", "BoltzTraP2, band interpolation and Boltzmann transport, 3 runs (10 atoms, 26 bands): from 31 s to 36 s (both of those: 422 irreducible k-points) on 4 vCPUs (AMD EPYC), summing to 1.7 min.", "BoltzTraP2, band interpolation and search for valleys (10 atoms, 26 bands, 196 irreducible k-points): 3 s on 4 vCPUs (AMD EPYC).", "Together these used 88 vCPU-minutes."]}}